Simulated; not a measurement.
{"formula": "MgCr2O7", "space_group": "P2_1", "property": "a calculation that gave no result", "of": {"calculation": "a switching path"}, "method": {"name": "a switching path, for the crystal as relaxed in r²SCAN", "program": "The DFT code for the ground state"}, "notes": ["The remaining notes are on the crystal's structure and ground state.", "In a chromate or an alkali metal's vanadate, the gap in r²SCAN can be too wide, as four were by 15 to 23% in our tests."], "caution": "The crystal's structure or ground state is in some doubt; see the notes after the results.", "structure": {"cell": {"a": 6.669, "b": 6.744, "c": 6.56, "beta": 103.74}, "sites": [["Mg", "2a", 0.03, 0, 0.1471], ["Cr", "2a", 0.0828, 0.5017, 0.348], ["Cr", "2a", 0.4384, 0.5817, 0.7591], ["O", "2a", 0.0316, 0.6904, 0.1894], ["O", "2a", 0.0477, 0.3064, 0.1996], ["O", "2a", 0.0592, -0.0009, 0.4865], ["O", "2a", 0.2784, 0.498, 0.8899], ["O", "2a", 0.3334, 0.5097, 0.4933], ["O", "2a", 0.3317, 0.9881, 0.1596], ["O", "2a", 0.4433, 0.8135, 0.7668]], "relaxed_in": "r²SCAN", "starting_structure": "a calculated one from the Alexandria database"}, "ground_state": {"method": "r²SCAN", "program": "dft", "energy_above_hull_meV_per_atom": 54, "magnetic_order": "none"}, "notes_on_the_results": {"notes": ["The polarisation would be the change from a reference, a non-polar structure halfway to the reversed crystal, and each near one that DFT was given couldn't be relaxed, or changed too far as it relaxed. The search went on to far references, which take a large shear, or a shift of over 1.2 Å for some atom or 0.56 Å as a root mean square, but any that DFT was given couldn't be relaxed, or changed too far as it relaxed. Of six far references that were found, DFT was given only the nearest two.", "The remaining notes are on the crystal's structure and ground state.", "The crystal's relaxation moved far from the starting structure.", "The crystal lies 54 meV per atom above another structure of this formula, one from our own calculations in space group R-3."]}, "run_times": {"this_calculation": ["r²SCAN relaxation, 7 runs (20 atoms): from 5 s (36 k-points, 2 steps) to 59 s (336 k-points, 2 steps) on 16 vCPUs, summing to 3.2 min.", "r²SCAN relaxation (20 atoms, 36 k-points, 2 steps): 9 s on 4 vCPUs (AMD EPYC).", "The learned potential PET-OMat, screening of polarisation-switching paths (20 atoms, 6 paths): 75 s on 4 vCPUs (AMD EPYC).", "r²SCAN single point (20 atoms, 180 k-points): 16 s on 4 vCPUs (AMD EPYC).", "Together these used 58 vCPU-minutes."]}}